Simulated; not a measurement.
{"material": "A free film of β (C2/m) Ga2O3 with (010) faces, 10 layers of cations thick, at its crystal's own lattice, with 2 × (O replaced by 2 F) on each face of the cell", "series": ["A free film of β (C2/m) Ga2O3 with (010) faces, 10 layers of cations thick, at its crystal's own lattice, with both faces ended alike. What changes is the ending.", "A free film of β (C2/m) Ga2O3 with (010) faces, 10 layers of cations thick, at its crystal's own lattice, with n × (O replaced by 2 F) on each face of the cell. What changes is the number n."], "method": "Plane-wave PAW DFT in VASP 6.6.1, with static nuclei and a 600 eV cutoff, on a neutral periodic film of Ga40O56F8 with 14 Å of vacuum and a dipole correction. It was cut from the crystal's r²SCAN+rVV10 structure (indexed on a cell of 12.246, 3.042 and 5.813 Å at 90.0°, 103.8° and 90.0°), with a face of 5.813 × 12.242 Å at 76.3°. Energies are on a 3×1 k-mesh that is shifted off Γ. There is no vibrational energy, substrate or electrode. The learned potential PET-MAD, with an electrostatic term of ours, relaxed 1779 arrangements of a face on 4 cuts of the crystal, with the inside held, and then 112 whole films. It also relaxed 3 starts made from the forms that like films take at another thickness or strain, in a smaller cell or in a like compound, or with one of its own faces on both sides. With steps from PET-MAD, r²SCAN+rVV10 relaxed 9 structures, and this is the lowest that keeps the phase. The others ended +0.05, +0.13, +0.13, +0.21, +0.48, +0.54, +0.56 and +0.67 eV from it. No larger cell was searched, and no other phase unless this film or a like one fell into it. Every atom was free, with no symmetry. The other functionals' values are single points on that structure and on its crystal's. By our own marks, a film keeps its phase if at most a twentieth of its middle layers' bonds break, as few are new, and as vectors they lie within 0.35 Å of the crystal's on average. A bond that moves by over 1.2 Å counts as broken.", "known_errors": ["We have no measured energy for this sort of ending.", "The crystals' ionisation energies in HSE06, one-shot or self-consistent, against 9 from photoemission on oxides and GaN: 7% off on average (our mark is 10%), and 3 are too large in size; the changes between them are 71% off (mark 50%), and 24 of 27 go the right way. This missed our marks.", "A search with twice the effort, from another seed, found a lower form, by over 0.02 J/m², in 3 of 34 films with an ending or moved ions that keep their phase. The largest gain was 0.09 J/m², or 8% of their mean surface energy.", "The records give the forms so found, but a film with no such start may have missed as much.", "In PBEsol, Quantum ESPRESSO's energies for each area differ from VASP's by 1.1% on average, in 82 of our bare films.", "On average over the 11 of our bare Ga2O3 films that had both, one-shot HSE06 differs from self-consistent HSE06 by 0.3% in the energy for each area, +0.09 eV (+1.2%) in the ionisation energy and +0.02 eV (+0.5%) in the gap."], "thickness_at_the_crystal's_density_nm": 1.52, "r²SCAN+rVV10_phase": "Of the 120 bonds that its middle has as cut, it has broken 0, and it has made 0 new. As vectors they lie 0.06 Å from the crystal's. The coordination there is 4.9. So it keeps its phase.", "energies": {"about": "The film's energy over that of its crystal and the gases, for the area of its two faces, so it's their mean. The cell takes up 8 HF and gives off 4 H2O, as free molecules at 0 K.", "surface_energy_J_per_m2": {"r²SCAN+rVV10": 0.831, "r²SCAN": 0.641, "PBEsol": 0.641, "LDA": 0.736, "spread_as_percent_of_the_main_value": 23}, "the_compound's_usual_phase": "β (C2/m)", "the_film's_energy_over_that_phase's_crystal_and_the_gases_meV_per_cation": {"r²SCAN+rVV10": 179.4, "r²SCAN": 138.3, "PBEsol": 138.2, "LDA": 158.8}, "coverage": "2.89 × (O replaced by 2 F) per nm²", "energy_of_the_change_from_the_bare_film_eV": {"for": "each (O replaced by 2 F)", "r²SCAN+rVV10": -2.049, "r²SCAN": -1.913, "PBEsol": -1.556, "LDA": -1.903, "methods_agree_on_the_sign": "yes"}}, "r²SCAN+rVV10_stress": {"about": "The film's stress beyond its crystal's, as the mean of its two faces. It's positive where a face would shrink, and x is along the cell's first axis."}, "r²SCAN+rVV10_structure": {"about": "Coordinations are Hoppe's effective ones, with their weighted bond lengths. An anion's charge is Bader's, with its hydrogens'. A face's anions are those down to 1.2 Å under its outer layer of cations.", "space_group_within_0.05_A": "P1", "its_cut_leaves_two_like_faces": true, "the_crystal": {"coordination": 4.9, "bond_A": 1.931, "bader_charge_e": 1.95, "anions": ["4 O on 3 cations at 1.89 Å, -1.30 e", "2 O on 4 cations at 2.01 Å, -1.30 e"]}, "layers_of_cations_from_the_top": {"coordination": [4.4, 4.9, 4.8, 4.9, 4.9, 4.9, 4.9, 4.8, 4.9, 4.0], "bond_A": [1.892, 1.935, 1.925, 1.929, 1.929, 1.929, 1.929, 1.925, 1.934, 1.859], "bader_charge_e": [1.96, 1.96, 1.95, 1.96, 1.96, 1.96, 1.96, 1.95, 1.96, 1.95]}, "spacings_between_them_A": [1.388, 1.589, 1.5, 1.536, 1.507, 1.538, 1.498, 1.59, 1.376], "their_changes_from_the_crystal's_percent": [-8.7, 4.5, -1.4, 1.0, -0.9, 1.1, -1.5, 4.5, -9.5], "each_face's_anions_and_any_foreign_ones_inside": {"top": ["4 F on 2 cations at 1.98 Å, -0.75 e", "2 O on 2 cations at 1.80 Å, -1.20 e", "2 O on 3 cations at 1.96 Å, -1.25 e"], "bottom": ["1 F on 1 cation at 1.78 Å, -0.72 e", "3 F on 2 cations at 1.97 Å, -0.75 e", "2 O on 2 cations at 1.80 Å, -1.20 e", "2 O on 3 cations at 1.93 Å, -1.25 e"]}, "cell_A": [[5.813, 0.0, 0.0], [2.898, 11.894, 0.0], [0.0, 0.0, 30.2]], "fractional_positions": {"F": "0.0004 0.4999 0.7688; 0.5004 0.4999 0.7649; 0.6012 0.3194 0.7238; 0.3995 0.6804 0.7238; 0.8984 0.1775 0.2848; 0.1034 0.8275 0.2785; 0.4387 0.0023 0.2368; 0.8987 0.0144 0.2312", "Ga": "0.1965 0.5808 0.7357; 0.8042 0.4189 0.7357; 0.1497 0.1544 0.7190; 0.8509 0.8454 0.7190; 0.2956 0.9218 0.6826; 0.7051 0.0780 0.6823; 0.3315 0.3369 0.6803; 0.6693 0.6628 0.6803; 0.2128 0.5875 0.6325; 0.7881 0.4122 0.6325; 0.8542 0.8412 0.6251; 0.1465 0.1586 0.6251; 0.6593 0.6568 0.5796; 0.3420 0.3428 0.5796; 0.3015 0.9090 0.5789; 0.6997 0.0905 0.5783; 0.2051 0.5902 0.5297; 0.7963 0.4095 0.5296; 0.8459 0.8413 0.5269; 0.1553 0.1584 0.5269; 0.6561 0.6584 0.4797; 0.3458 0.3411 0.4796; 0.2973 0.9091 0.4776; 0.7048 0.0899 0.4765; 0.8006 0.4091 0.4280; 0.2020 0.5903 0.4280; 0.1586 0.1566 0.4269; 0.8438 0.8428 0.4268; 0.6506 0.6587 0.3815; 0.3532 0.3400 0.3814; 0.2924 0.9121 0.3753; 0.7111 0.0864 0.3731; 0.8394 0.8377 0.3260; 0.1634 0.1616 0.3259; 0.7965 0.4193 0.3247; 0.2169 0.5772 0.3243; 0.6705 0.6502 0.2878; 0.3472 0.3455 0.2877; 0.3336 0.9088 0.2742; 0.6762 0.0836 0.2689", "O": "0.2477 0.0082 0.7322; 0.7521 0.9917 0.7320; 0.9078 0.6909 0.7292; 0.0930 0.3088 0.7292; 0.2424 0.4986 0.6838; 0.7584 0.5012 0.6838; 0.6041 0.8272 0.6778; 0.3964 0.1725 0.6778; 0.0737 0.8380 0.6735; 0.9270 0.1619 0.6735; 0.5442 0.3412 0.6308; 0.4566 0.6586 0.6308; 0.8987 0.6726 0.6300; 0.1022 0.3271 0.6299; 0.2634 0.9986 0.6283; 0.7378 0.0013 0.6279; 0.2383 0.5047 0.5806; 0.7629 0.4950 0.5806; 0.6153 0.8245 0.5784; 0.3858 0.1751 0.5783; 0.0644 0.8329 0.5760; 0.9366 0.1668 0.5760; 0.5552 0.3361 0.5298; 0.4461 0.6637 0.5297; 0.8905 0.6725 0.5287; 0.1108 0.3272 0.5286; 0.2621 0.9959 0.5282; 0.7396 0.0037 0.5275; 0.2401 0.5037 0.4789; 0.7617 0.4960 0.4788; 0.6119 0.8268 0.4780; 0.3903 0.1724 0.4780; 0.0562 0.8357 0.4768; 0.9459 0.1634 0.4768; 0.5642 0.3326 0.4306; 0.4383 0.6672 0.4303; 0.1146 0.3246 0.4283; 0.8881 0.6750 0.4283; 0.2646 0.9947 0.4268; 0.7392 0.0042 0.4255; 0.2435 0.5011 0.3786; 0.7644 0.4986 0.3785; 0.3970 0.1714 0.3766; 0.6066 0.8267 0.3766; 0.9558 0.1569 0.3761; 0.0480 0.8412 0.3755; 0.5726 0.3367 0.3330; 0.4364 0.6634 0.3319; 0.1047 0.3271 0.3298; 0.9104 0.6723 0.3292; 0.2546 0.9982 0.3234; 0.7332 0.9987 0.3215; 0.3954 0.1919 0.2774; 0.6209 0.8045 0.2772; 0.7572 0.5043 0.2747; 0.2583 0.4918 0.2745"}}, "run_times": ["a crystal's r²SCAN+rVV10 relaxation in VASP, with steps from PET-MAD (10 atoms): 616 s on 16 vCPUs (AMD EPYC).", "a search of the faces with the learned potential PET-MAD, 12 runs (100 to 104 atoms): 220 to 1,573 s each on 16 vCPUs (AMD EPYC, Intel Xeon).", "a film's r²SCAN+rVV10 relaxation in VASP, with steps from PET-MAD, 20 runs (100 to 104 atoms): 1,239 to 3,321 s each on 32 vCPUs (AMD EPYC, Intel Xeon).", "relaxations with the learned potential PET-MAD, 8 runs (100 to 104 atoms): 35 to 71 s each on 8 vCPUs (AMD EPYC, Intel Xeon).", "a film's single points in VASP, in r²SCAN+rVV10, r²SCAN, PBEsol and the LDA, with Bader's charges by critic2, 2 runs (100 to 104 atoms): 3,242 to 4,062 s each on 32 vCPUs (AMD EPYC).", "a crystal's single points in VASP, in r²SCAN+rVV10, r²SCAN, PBEsol and the LDA, with Bader's charges by critic2 (10 atoms): 716 s on 8 vCPUs (AMD EPYC).", "a crystal's single points in VASP, in r²SCAN+rVV10, r²SCAN, PBEsol and the LDA, with Bader's charges by critic2 (10 atoms): 281 s on 16 vCPUs (Intel Xeon).", "a molecule's r²SCAN+rVV10 relaxation in VASP, and its single points in the other functionals, 2 runs (2 to 3 atoms): 457 to 496 s each on 16 vCPUs (AMD EPYC).", "a crystal's one-shot HSE06 single point in VASP, after one in r²SCAN+rVV10, 2 runs (10 atoms): 464 to 1,780 s each on 16 vCPUs (AMD EPYC)."]}